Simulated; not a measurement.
{"formula": "Bi14O20(SeO4)", "space_group": "P1", "property": "refractive index and optical absorption", "method": {"name": "r²SCAN with spin–orbit coupling, by independent particles, with the shift that would give HSE06's gap without the coupling, and without excitons, local fields or phonons", "program": "dft", "known_error": "In our tests it missed 15 measured gaps of compounds of Tl, Pb or Bi by 0.4 eV on average, mostly too low, and eight refractive indices were 4% too high."}, "notes": ["Each transition is smeared by 0.1 eV, which limits how well an onset is placed.", "The remaining notes are on the crystal's structure and ground state.", "With spin–orbit coupling a gap in r²SCAN is usually too narrow, so it needn't be nearer the real one than the gap without."], "caution": "The crystal's structure or ground state is in some doubt; see the notes after the results.", "structure": {"cell": {"a": 8.755, "b": 8.754, "c": 10.58, "alpha": 65.84, "beta": 65.64, "gamma": 89.68}, "sites": [["Bi", "1a", 0, 0, 0], ["Bi", "1a", 0.0261, 0.4923, 0.6618], ["Bi", "1a", 0.1148, 0.9327, 0.3511], ["Bi", "1a", 0.195, 0.4067, 0.9978], ["Bi", "1a", 0.2485, 0.8349, 0.6611], ["Bi", "1a", 0.3363, 0.3382, 0.3228], ["Bi", "1a", 0.4034, 0.8052, 0.0038], ["Bi", "1a", 0.5328, 0.7496, 0.3191], ["Bi", "1a", 0.5975, 0.2137, 0.9991], ["Bi", "1a", 0.6787, 0.7162, 0.6656], ["Bi", "1a", 0.7429, 0.1468, 0.3222], ["Bi", "1a", 0.8096, 0.6212, 0.9772], ["Bi", "1a", 0.9036, 0.0599, 0.6654], ["Bi", "1a", 0.9375, 0.5533, 0.3202], ["Se", "1a", 0.4727, 0.3047, 0.6339], ["O", "1a", 0.0068, 0.8783, 0.8196], ["O", "1a", 0.0722, 0.5804, 0.816], ["O", "1a", 0.0883, 0.3988, 0.4189], ["O", "1a", 0.1357, 0.7681, 0.1738], ["O", "1a", 0.1605, 0.0331, 0.5096], ["O", "1a", 0.2257, 0.7324, 0.5079], ["O", "1a", 0.2671, 0.2491, 0.6884], ["O", "1a", 0.2891, 0.2733, 0.1692], ["O", "1a", 0.349, 0.6495, 0.9065], ["O", "1a", 0.4697, 0.6052, 0.154], ["O", "1a", 0.4694, 0.9471, 0.1637], ["O", "1a", 0.4985, 0.4522, 0.6872], ["O", "1a", 0.5518, 0.1386, 0.7086], ["O", "1a", 0.5748, 0.387, 0.4425], ["O", "1a", 0.5854, 0.9028, 0.4181], ["O", "1a", 0.6457, 0.2768, 0.1508], ["O", "1a", 0.7072, 0.8192, 0.8223], ["O", "1a", 0.7678, 0.518, 0.8181], ["O", "1a", 0.7994, 0.7849, 0.1483], ["O", "1a", 0.8477, 0.1564, 0.9055], ["O", "1a", 0.8627, 0.9763, 0.5076], ["O", "1a", 0.9225, 0.6751, 0.5075], ["O", "1a", 0.9592, 0.0896, 0.1767], ["O", "1a", 0.9791, 0.4582, 0.1481]], "relaxed_in": "r²SCAN", "starting_structure": "a guess, made by putting other elements into another crystal's structure, and relaxing or resizing it with learned potentials"}, "values": {"refractive_index_at_long_wavelengths": 2.3, "electronic_permittivity": 5.27, "refractive_index_at_589_nm": 2.41, "refractive_index_at_589_nm_by_polarisation": {"at 9° from b": 2.4, "at 7° from a": 2.4, "nearly perpendicular to the ab plane": 2.42}, "birefringence_at_long_wavelengths": 0.014, "birefringence_at_589_nm": 0.016, "abbe_number": 15, "onset_of_direct_absorption_at_1_per_μm_eV": 3.61, "onset_above_band_gap_eV": 0.11, "onset_of_direct_absorption_at_10_per_μm_eV": 3.91, "direct_absorption_at_589_nm_per_μm": 0, "efficiency_of_an_ideal_solar_cell_0.5_μm_thick_by_direct_absorption_percent": 0.9}, "ground_state": {"method": "r²SCAN", "program": "dft", "energy_above_hull_meV_per_atom": 0, "magnetic_order": "none"}, "notes_on_the_results": {"notes": ["Every transition is moved up by 0.67 eV, which without the coupling would make the least direct gap 3.84 eV, as in HSE06. The coupling narrows r²SCAN's least direct gap by 0.33 eV, to 2.84 eV, which the shift makes 3.51 eV. It narrows r²SCAN's band gap by 0.34 eV, and the same change turns the 3.84 eV in HSE06 into 3.49 eV.", "The polarisations' onsets lie close together: their spread, from where one reaches 1 per μm to where all do, is 0.05 eV.", "Up to 11 eV, the mean ε₂, smoothed, has a peak of 7.0 at 5.1 eV.", "Without the coupling, by the same functional and shift, absorption would reach 1 per μm at 3.94 eV, which is 0.10 eV above its band gap of 3.84 eV; the index at 589 nm would be 2.33; the Abbe number would be 19.1; a film's efficiency would be 0.1%.", "The remaining notes are on the crystal's structure and ground state.", "The ground state's band edges weren't searched for again with spin–orbit coupling, so its gap with that may be too wide.", "Without spin–orbit coupling, a wide gap in r²SCAN of an oxide of Bi is typically within about 10% of the measured edge of absorption."]}, "run_times": {"this_property": ["r²SCAN single point, 2 runs (39 atoms): 32 s (3×3×3 k-mesh) and 65 s (72 k-points) on 16 vCPUs (AMD EPYC).", "HSE06 single point with band energies (39 atoms, 12 k-points, bands at 10 k-points): 2.4 min on 32 vCPUs (AMD EPYC).", "r²SCAN+SOC single point with band energies (39 atoms, 3×3×3 k-mesh, with a search for the band edges over many further k-points): 97 s on 16 vCPUs (AMD EPYC).", "r²SCAN+SOC single point with independent-particle optics (39 atoms, 12 k-points, 96-point k-mesh for the optics, 266 empty bands): 61 min on 32 vCPUs (AMD EPYC).", "r²SCAN single point with independent-particle optics, 2 runs (39 atoms, 133 empty bands): 8.3 min (12 k-points, 96-point k-mesh for the optics) and 26 min (36 k-points) on 16 vCPUs (AMD EPYC).", "Together these used 44 vCPU-hours."]}}